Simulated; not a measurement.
{"formula": "Na2OsO5", "space_group": "Cc", "property": "spin–orbit splittings at the band edges", "method": {"name": "r²SCAN with spin–orbit coupling", "program": "dft", "known_error": "In our tests on 11 semiconductors with no atom heavier than tellurium, r²SCAN's split-off energies were typically 5% under the measured ones (in Carrier and Wei, arXiv:cond-mat/0403409), while its gaps are usually too narrow, and its spin splittings have had only one test against measurement (Sakano et al., arXiv:1205.3005)."}, "notes": ["The bands, and so the gap, were made self-consistent with spin–orbit coupling, with no atom moved.", "Coordinates of k are in the reciprocal axes of the conventional cell.", "The remaining notes are on the crystal's structure and ground state.", "The gap in r²SCAN is typically 20 to 30% too narrow, by our tests."], "values": {"r²SCAN_gap_without_the_coupling_eV": 1.84, "r²SCAN_gap_with_the_coupling_eV": 1.79, "valence_top_at": "near k = (0.13, 0.54, 0)", "conduction_bottom_at": "near k = (0.22, 0.01, −0.31)", "valence_spin_splitting_meV": 0, "conduction_spin_splitting_meV": 30}, "structure": {"cell": {"a": 11.593, "b": 5.406, "c": 7.939, "beta": 116.08}, "sites": [["Na", "4a", 0, 0.0062, 0], ["Na", "4a", 0.2219, 0.4691, 0.4804], ["Os", "4a", 0.3652, 0.0361, 0.2038], ["O", "4a", 0.0199, 0.3833, 0.8845], ["O", "4a", 0.2103, 0.1055, 0.6186], ["O", "4a", 0.3012, 0.289, 0.2839], ["O", "4a", 0.3644, 0.1723, 0.0036], ["O", "4a", 0.4293, 0.2663, 0.7031]], "relaxed_in": "r²SCAN", "starting_structure": "a calculated one from the Alexandria database"}, "ground_state": {"method": "r²SCAN", "program": "dft", "energy_above_hull_meV_per_atom": 0, "magnetic_order": "none"}, "notes_on_the_results": {"notes": ["Without the coupling, neither edge is a threefold level that lies clear of the other bands, so no split-off energy is given.", "Spins at the valence edge: the band's two branches lie within 1 meV of each other. The edge is a valley away from the k-points at which time reversal makes them meet, so it has no linear coefficient.", "Spins at the conduction edge: the band's two branches lie 30 meV apart. The edge is a valley away from the k-points at which time reversal makes them meet, so it has no linear coefficient. Of such points the band comes nearest to the edge at Γ, 5.4 meV higher, near which its branches part by 2αk, with α of 0.16 eV Å along [0 1 0], 0.07 roughly along [1 0 3], and next to nothing at right angles to both."]}, "run_times": {"this_property": ["r²SCAN+SOC single point with band energies (16 atoms, 45 k-points, with a search for the band edges over many further k-points): 47 s on 16 vCPUs (Intel Xeon)."]}}